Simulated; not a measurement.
{"material": "amorphous SiO₂/largely crystalline HfO₂ with an oxide layer of 50% Ag and 50% Tl", "family": "dipole layers between amorphous silica and largely crystalline hafnia", "design": {"dopant": "Ag", "codopant": "Tl", "share": 50}, "added_cations_1e14_per_cm2": {"Ag": 3.63, "Tl": 3.63}, "method": "Learned potentials made this structure. NEP89 quenched the two films, and PET-MAD relaxed them, and then, with every mass set to 25 u, melted the middle of the stack at 5000 K, held it at 3200 K for 4.5 ps, cooled it to 1400 K in 9 ps and then to 100 K, and relaxed it. r²SCAN at 500 eV (PAW, Γ point, dipole correction) then relaxed it for up to 12 steps, towards 0.12 eV/Å. Atoms tagged 0 stayed where the potentials put them, and those tagged 2 moved as one body. The undoped stacks' and crystalline oxides' values were calculated beforehand in the DFT code, with the same PAW files. A threshold shift is the vacuum step of a blank, which is the same stack with a layer of HfO₂, less this stack's.", "check_against_measurements": "This method missed its check: for six elements, differences between mean shifts were 0.32 V off, where 0.25 was allowed and predicting no change gives 0.44. That supports a large change's direction, and not its size. The other quantities are unchecked. No measured shift was compared for Ag. No measured shift was compared for Tl.", "limits": "There is no silicon channel, gate metal or fixed charge, and the layer was put at the interface by hand. The potentials have no explicit long-range electrostatics. PET-MAD's energies favour large dipoles more than r²SCAN's do, so it probably exaggerates differences between layers. The slab's free faces can set its gap. The melt's height is fixed by an assumed volume for each oxide, which the added thickness mostly repeats.", "note": "This is one small glass. Its step scatters from glass to glass by 0.6 to 1.2 V, depending on the layer, so only the mean of many is a prediction. A state's shares are as the DFT code divides it among the atoms, and another division would give other shares.", "zero_of_the_shifts": "The blank only adds HfO₂ to HfO₂, which should shift nothing, yet its vacuum step lies 0.26 ± 0.05 V from that of the stack with no layer, for an unknown cause. So the zero of these shifts is unsure by about that much, and those from the blank were mostly more negative than the measured ones.", "threshold_shift_of_all_cells_V": {"mean": -0.949, "standard_error": 0.081, "cells": 123, "mean_from_the_stack_with_no_layer": -0.672}, "r2SCAN": {"vacuum_step_hafnia_less_silica_eV": -1.24, "slab_gap_eV": 2.681, "highest_filled_state_shares": {"O": 0.47, "Si": 0.01, "Hf": 0.01, "Ag": 0.46, "Tl": 0.04}, "lowest_empty_state_shares": {"O": 0.29, "Si": 0.01, "Hf": 0.04, "Ag": 0.31, "Tl": 0.35}, "threshold_shift_V": -0.704, "largest_force_left_eV_per_angstrom": 0.347, "dopants": {"Ag": {"effective_coordination_number": 2.36, "oxygen_bond_angstrom": 2.235, "share_of_its_oxygens_on_Si": 0.67, "share_of_its_oxygens_on_Hf": 0.56}, "Tl": {"effective_coordination_number": 4.21, "oxygen_bond_angstrom": 2.713, "share_of_its_oxygens_on_Si": 0.72, "share_of_its_oxygens_on_Hf": 0.56}}, "Si_O_Si_bridges": 42, "oxygens_on_one_Si": 13, "O_O_bonds": 0}, "structure_from_the_learned_potentials": {"cell_angstrom": [10.5, 10.5, 29.0], "elements": "O O O O O Si Si O Si Si Si Si O O O O O O Si O O O Si O Si Si O Si Si O O O O O O Si O O O O Si O O O O Si Si Si O O O Si Si Si O O O O O O O Si O O O Si O O Si Si O O Hf Hf O Hf Hf O Hf O O O O O Hf O O O O Hf O O Hf Hf Hf Hf Hf O Hf O O Hf Hf O O O O O O O O Hf O O Hf O Hf O O O O O Hf O O Hf O O O O O Hf O O O O Hf O Hf O O O Hf O Ag O Ag O O Tl Tl Ag Ag Tl O Tl", "tags": "111000101010110100111100010011000101110011101011010100111101110001110000212121122211121111122121111122212111222222222221211111122122211121121222111111111111", "positions_angstrom": [[7.552, 0.65, 10.029], [1.395, 7.536, 10.05], [10.029, 8.332, 12.803], [3.056, 2.138, 5.348], [9.836, 2.84, 7.641], [6.588, 8.017, 8.597], [10.381, 7.664, 14.26], [6.633, 6.939, 7.393], [2.782, 8.153, 9.429], [5.746, 5.693, 6.905], [5.914, 3.566, 11.422], [9.728, 3.36, 6.086], [9.329, 9.337, 10.522], [5.325, 0.949, 16.164], [7.892, 8.933, 8.443], [10.408, 2.55, 12.188], [4.562, 0.267, 6.515], [6.863, 2.815, 7.581], [6.566, 6.597, 11.412], [2.673, 6.236, 15.482], [6.918, 2.412, 11.926], [6.387, 7.231, 9.958], [1.737, 2.535, 6.182], [1.404, 1.349, 7.258], [3.181, 6.99, 6.761], [0.488, 6.14, 10.08], [0.522, 5.616, 8.59], [4.098, 9.515, 7.382], [9.164, 8.029, 11.486], [0.974, 8.677, 14.854], [2.936, 9.624, 8.533], [5.341, 8.984, 8.271], [10.031, 4.957, 6.211], [7.597, 10.427, 12.615], [1.696, 6.51, 6.36], [0.82, 3.071, 10.996], [3.749, 8.193, 10.701], [3.036, 5.785, 11.765], [3.284, 7.019, 8.395], [5.412, 4.876, 8.267], [4.43, 10.134, 16.435], [0.656, 2.027, 9.698], [6.741, 4.98, 11.3], [1.871, 3.975, 6.95], [4.666, 3.823, 12.427], [6.883, 3.196, 5.986], [1.337, 5.201, 15.025], [3.093, 4.279, 12.431], [3.531, 8.483, 6.259], [2.419, 3.106, 11.455], [0.426, 2.668, 5.226], [3.755, 7.236, 12.014], [5.512, 3.273, 8.381], [0.095, 1.511, 8.213], [9.595, 6.727, 10.62], [9.19, 7.556, 15.326], [0.596, 4.702, 10.849], [0.502, 6.173, 13.967], [6.562, 4.777, 5.856], [5.252, 0.324, 11.478], [7.754, 7.456, 12.093], [8.556, 10.123, 9.302], [9.449, 0.382, 8.115], [4.343, 6.039, 6.181], [8.344, 2.953, 5.378], [6.76, 0.774, 11.512], [5.396, 3.014, 9.962], [5.304, 6.896, 12.364], [0.892, 5.282, 7.051], [4.426, 1.811, 6.139], [4.299, 2.592, 7.562], [5.72, 2.302, 5.291], [7.57, 1.783, 23.344], [0.716, 8.387, 19.577], [2.317, 0.639, 23.764], [0.901, 2.454, 19.809], [4.069, 1.79, 23.344], [5.977, 4.154, 17.14], [7.474, 8.38, 19.49], [2.314, 5.893, 23.772], [0.566, 3.043, 21.765], [9.317, 8.333, 23.713], [5.666, 4.441, 20.137], [0.612, 5.688, 16.652], [6.576, 2.192, 17.101], [5.822, 0.639, 23.767], [0.214, 6.48, 19.134], [4.915, 8.815, 15.508], [0.254, 8.688, 17.702], [7.743, 1.816, 19.799], [7.985, 8.47, 17.568], [0.564, 5.568, 21.957], [4.065, 7.043, 23.341], [9.538, 3.879, 16.815], [9.318, 9.701, 22.235], [2.869, 8.248, 15.1], [6.759, 5.262, 18.674], [8.021, 3.494, 18.755], [9.472, 7.088, 17.45], [9.656, 1.542, 20.002], [9.315, 5.891, 23.774], [0.566, 1.786, 23.344], [5.818, 9.704, 22.239], [5.666, 2.021, 19.026], [5.817, 5.895, 23.771], [2.14, 4.26, 20.172], [0.377, 3.803, 15.225], [2.633, 1.676, 19.521], [7.569, 0.318, 21.946], [5.816, 3.081, 23.719], [9.318, 3.078, 23.727], [2.316, 9.707, 22.235], [2.314, 8.334, 23.707], [0.566, 8.294, 21.754], [7.568, 7.04, 23.344], [0.566, 0.321, 21.949], [9.316, 4.45, 22.252], [7.576, 3.041, 21.765], [5.813, 8.335, 23.713], [3.366, 4.146, 17.966], [4.068, 8.295, 21.755], [2.916, 10.203, 15.828], [1.829, 5.389, 18.416], [9.331, 9.193, 20.104], [2.413, 4.306, 13.896], [4.166, 8.44, 19.497], [7.702, 0.816, 18.12], [7.572, 8.29, 21.757], [4.066, 5.567, 21.958], [5.725, 7.103, 19.003], [4.07, 0.321, 21.951], [5.817, 4.455, 22.249], [2.319, 3.08, 23.719], [2.366, 9.405, 20.142], [8.237, 6.523, 19.257], [5.888, 9.504, 20.171], [0.565, 7.042, 23.341], [4.346, 9.604, 17.943], [4.063, 3.095, 19.521], [9.316, 0.634, 23.765], [8.342, 5.44, 16.91], [7.569, 5.567, 21.958], [2.314, 4.454, 22.248], [4.069, 3.043, 21.762], [4.441, 5.153, 16.104], [3.144, 8.092, 13.198], [6.207, 9.591, 13.962], [2.733, 7.109, 18.872], [0.424, 3.558, 18.249], [1.522, 1.497, 14.48], [9.307, 10.31, 16.403], [9.634, 0.634, 12.901], [3.548, 0.984, 10.348], [6.79, 6.827, 15.15], [8.249, 2.612, 16.03], [8.89, 4.064, 13.345]]}, "structure_after_r2SCAN": {"cell_angstrom": [10.5, 10.5, 29.0], "elements": "O O O O O Si Si O Si Si Si Si O O O O O O Si O O O Si O Si Si O Si Si O O O O O O Si O O O O Si O O O O Si Si Si O O O Si Si Si O O O O O O O Si O O O Si O O Si Si O O Hf Hf O Hf Hf O Hf O O O O O Hf O O O O Hf O O Hf Hf Hf Hf Hf O Hf O O Hf Hf O O O O O O O O Hf O O Hf O Hf O O O O O Hf O O Hf O O O O O Hf O O O O Hf O Hf O O O Hf O Ag O Ag O O Tl Tl Ag Ag Tl O Tl", "tags": "111000101010110100111100010011000101110011101011010100111101110001110000212121122211121111122121111122212111222222222221211111122122211121121222111111111111", "positions_angstrom": [[7.649, 0.616, 10.072], [1.466, 7.514, 10.082], [10.262, 8.263, 12.753], [3.056, 2.138, 5.348], [9.836, 2.84, 7.641], [6.588, 8.017, 8.597], [10.722, 7.67, 14.194], [6.633, 6.939, 7.393], [2.823, 8.177, 9.43], [5.746, 5.693, 6.905], [6.119, 3.591, 11.372], [9.728, 3.36, 6.086], [9.449, 9.282, 10.464], [5.737, 0.942, 16.062], [7.892, 8.933, 8.443], [10.55, 2.498, 12.248], [4.562, 0.267, 6.515], [6.863, 2.815, 7.581], [6.731, 6.609, 11.4], [3.01, 6.217, 15.558], [7.11, 2.449, 11.921], [6.475, 7.228, 9.96], [1.737, 2.535, 6.182], [1.404, 1.349, 7.258], [3.181, 6.99, 6.761], [0.572, 6.112, 10.088], [0.522, 5.616, 8.59], [4.098, 9.515, 7.382], [9.323, 8.026, 11.481], [1.302, 8.701, 14.782], [2.936, 9.624, 8.533], [5.341, 8.984, 8.271], [10.031, 4.957, 6.211], [8.051, 10.563, 12.666], [1.696, 6.51, 6.36], [0.892, 3.034, 11.014], [3.83, 8.217, 10.684], [3.194, 5.783, 11.661], [3.284, 7.019, 8.395], [5.412, 4.876, 8.267], [4.818, 10.138, 16.354], [0.651, 2.052, 9.697], [6.952, 4.997, 11.268], [1.871, 3.975, 6.95], [4.85, 3.834, 12.362], [6.883, 3.196, 5.986], [1.679, 5.204, 15.002], [3.286, 4.312, 12.368], [3.531, 8.483, 6.259], [2.536, 3.1, 11.465], [0.426, 2.668, 5.226], [3.912, 7.23, 11.966], [5.512, 3.273, 8.381], [0.095, 1.511, 8.213], [9.678, 6.672, 10.656], [9.562, 7.556, 15.297], [0.733, 4.674, 10.854], [0.86, 6.18, 13.941], [6.562, 4.777, 5.856], [5.596, 0.202, 11.784], [7.883, 7.516, 12.094], [8.618, 10.084, 9.306], [9.449, 0.382, 8.115], [4.343, 6.039, 6.181], [8.344, 2.953, 5.378], [7.072, 0.796, 11.619], [5.533, 3.006, 9.964], [5.447, 6.856, 12.328], [0.892, 5.282, 7.051], [4.426, 1.811, 6.139], [4.299, 2.592, 7.562], [5.72, 2.302, 5.291], [8.114, 1.802, 23.253], [1.249, 8.393, 19.49], [2.861, 0.658, 23.673], [1.439, 2.486, 19.714], [4.613, 1.808, 23.253], [6.427, 4.116, 17.064], [7.992, 8.4, 19.434], [2.858, 5.912, 23.681], [1.11, 3.062, 21.674], [9.861, 8.351, 23.622], [6.201, 4.458, 20.042], [0.942, 5.692, 16.603], [7.016, 2.159, 17.004], [6.366, 0.658, 23.676], [0.72, 6.497, 19.072], [5.232, 8.8, 15.422], [0.73, 8.698, 17.611], [8.28, 1.858, 19.702], [8.496, 8.538, 17.513], [1.108, 5.587, 21.866], [4.609, 7.062, 23.251], [9.93, 3.881, 16.813], [9.862, 9.719, 22.144], [3.172, 8.242, 15.125], [7.229, 5.298, 18.546], [8.564, 3.529, 18.642], [9.932, 7.077, 17.4], [10.186, 1.571, 19.899], [9.859, 5.91, 23.684], [1.11, 1.804, 23.254], [6.362, 9.723, 22.148], [6.19, 2.043, 18.935], [6.361, 5.914, 23.68], [2.676, 4.304, 20.072], [0.767, 3.789, 15.208], [3.171, 1.719, 19.418], [8.113, 0.336, 21.856], [6.36, 3.1, 23.628], [9.862, 3.096, 23.636], [2.86, 9.725, 22.144], [2.858, 8.353, 23.616], [1.11, 8.313, 21.664], [8.111, 7.059, 23.253], [1.11, 0.34, 21.858], [9.86, 4.469, 22.161], [8.12, 3.059, 21.675], [6.357, 8.354, 23.622], [3.853, 4.174, 17.856], [4.612, 8.314, 21.664], [3.279, 10.219, 15.824], [2.321, 5.407, 18.293], [9.861, 9.203, 20.013], [2.753, 4.368, 13.879], [4.68, 8.461, 19.415], [8.223, 0.846, 18.02], [8.116, 8.308, 21.666], [4.61, 5.586, 21.868], [6.223, 7.117, 18.903], [4.614, 0.34, 21.86], [6.361, 4.474, 22.158], [2.863, 3.099, 23.628], [2.895, 9.42, 20.054], [8.734, 6.537, 19.158], [6.41, 9.526, 20.08], [1.109, 7.061, 23.25], [4.836, 9.622, 17.864], [4.582, 3.144, 19.414], [9.86, 0.653, 23.674], [8.735, 5.462, 16.836], [8.113, 5.586, 21.867], [2.858, 4.472, 22.157], [4.613, 3.062, 21.671], [4.915, 5.132, 15.925], [3.36, 8.02, 13.22], [6.56, 9.577, 13.89], [3.234, 7.133, 18.75], [0.929, 3.585, 18.17], [2.062, 1.53, 14.347], [9.786, 10.251, 16.393], [9.685, 0.944, 13.939], [3.838, 1.283, 11.664], [7.165, 6.898, 15.104], [8.678, 2.634, 15.919], [9.171, 4.155, 13.335]]}, "run_times": ["melt and quench of 2 cells with the learned potential PET-MAD, 64 runs (156 atoms): 1,989 to 6,281 s each on 4 vCPUs (AMD EPYC, Intel Xeon).", "r²SCAN relaxation, 124 runs (156 atoms): 122 to 889 s each on 16 vCPUs (AMD EPYC, Intel Xeon).", "HSE06 single point, 4 runs (156 atoms): 450 to 810 s each on 16 vCPUs (AMD EPYC, Intel Xeon)."]}